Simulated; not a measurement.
{"formula": "Li2MgPd3O8", "space_group": "R-3m", "property": "electric field gradients and quadrupole couplings", "method": {"name": "r²SCAN", "program": "dft", "known_error": "In our tests on 74 crystals, 83 quadrupole couplings of various elements lay typically 10% from the measured ones, and within 25% four times in five, though small ones can be far off."}, "notes": ["The gradients are for atoms at rest. Vzz is the tensor's principal value of largest size. A coupling is the size of eQVzz/h, for the isotope's tabulated quadrupole moment Q (Stone, IAEA, INDC(NDS)-0833, 2021). A site's number counts its element's sites in the structure's order.", "The remaining notes are on the crystal's structure and ground state.", "In our tests on compounds of Rh, Ir, Pd, Pt or Au with oxygen or a halogen, the gap in r²SCAN was typically 30 to 50% narrower than HSE06's, which may itself be too wide."], "structure": {"cell": {"a": 6.006, "c": 14.638}, "sites": [["Li", "6c", 0, 0, 0.3898], ["Mg", "3a", 0, 0, 0], ["Pd", "9d", 0.5, 0, 0.5], ["O", "6c", 0, 0, 0.2369], ["O", "18h", 0.1523, 0.8477, 0.09]], "relaxed_in": "r²SCAN", "starting_structure": "a guess, made by putting other elements into another crystal's structure, and relaxing or resizing it with learned potentials"}, "values": {"sites": {"Li": {"Vzz_1e21_V_per_m2": 0.144, "asymmetry": 0.0, "isotope": "7Li", "quadrupole_coupling_size_MHz": 0.14, "highest_NQR_line_MHz": 0.07}, "Mg": {"Vzz_1e21_V_per_m2": -0.89, "asymmetry": 0.0, "Vzz_axis": "along c", "isotope": "25Mg", "quadrupole_coupling_size_MHz": 4.28, "highest_NQR_line_MHz": 1.28}, "Pd": {"Vzz_1e21_V_per_m2": null}, "O1": {"Vzz_1e21_V_per_m2": -4.64, "asymmetry": 0.0, "isotope": "17O", "quadrupole_coupling_size_MHz": 2.87, "highest_NQR_line_MHz": 0.862}, "O2": {"Vzz_1e21_V_per_m2": -13.5, "asymmetry": 0.33, "isotope": "17O", "quadrupole_coupling_size_MHz": 8.38, "highest_NQR_line_MHz": 2.46}}}, "ground_state": {"method": "r²SCAN", "program": "dft", "energy_above_hull_meV_per_atom": 0, "magnetic_order": "none"}, "notes_on_the_results": {"notes": ["In 10²¹ V/m², Vzz comes out as +10.6 (asymmetry 0.12) at Pd. That isn't given as a value, since it's what is left of large parts that cancel, on which our codes have disagreed."]}, "run_times": {"this_property": ["r²SCAN single point with electric field gradients (14 atoms, 7×7×7 k-mesh): 18 s on 4 vCPUs (Intel Xeon)."]}}